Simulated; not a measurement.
{"formula": "CaMg(CO3)2", "space_group": "R-3", "property": "relaxed structure and ground state", "method": {"name": "vdW-DF3-opt2", "program": "VASP 6.6.1", "in_general": "The crystal is relaxed with density functional theory in VASP, a plane-wave PAW code, using vdW-DF3-opt2, a nonlocal van der Waals functional, with spin. DFT starts from a learned potential's guess (PET-MAD or PET-OMat) where that lies near the starting structure, and from the starting structure too where the guess goes far. A few collinear magnetic orders are tried wherever a moment survives, and the relaxation keeps the starting symmetry unless such an order lowers it. All this is at 0 K, for perfectly ordered crystals, without zero-point energy, spin–orbit coupling or a Hubbard U. VASP gives the energies, forces and stresses, and our own optimiser moves the atoms and the cell, with the stress corrected for the finite cutoff."}, "structure": {"cell": {"a": 4.822, "c": 15.861}, "sites": [["Ca", "3a", 0, 0, 0], ["Mg", "3b", 0, 0, 0.5], ["C", "6c", 0, 0, 0.243], ["O", "18f", 0.0323, 0.2828, 0.2441]], "relaxed_in": "vdW-DF3-opt2", "starting_structure": "a measured one from the Crystallography Open Database", "before_relaxation": {"space_group": "R-3", "cell": {"a": 4.807, "c": 16.002}, "sites": [["Ca", "3a", 0, 0, 0], ["Mg", "3b", 0, 0, 0.5], ["C", "6c", 0, 0, 0.2429], ["O", "18f", 0.0354, 0.2834, 0.2439]]}}, "values": {"volume_Å3_per_atom": 10.65, "density_g_per_cm3": 2.88, "formation_energy_eV_per_atom": -2.324, "band_gap_eV": 5.07, "least_direct_gap_eV": 5.47, "magnetic_order": "none"}, "measured": ["Measured at 297 K: a = 4.807 Å and c = 16.002 Å (Reeder and Markgraf, American Mineralogist 71, 795, 1986; COD 9001004). The relaxed volume is 0.3% smaller. In the measured cell, the relaxed fractional coordinates put every atom within 0.02 Å of its measured place."], "notes_on_the_results": {"notes": ["Relaxed CaMg(CO₃)₂: space group R-3, 10 atoms in the primitive cell, 10.65 Å³ per atom, 2.88 g/cm³", "Neighbours: Ca has 6 O at 2.37 Å [CaO₆ octahedron]. Mg has 6 O at 2.09 Å [MgO₆ octahedron]. C has 3 O at 1.29 Å. O has 1 C at 1.29 Å, 1 Mg at 2.09 Å and 1 Ca at 2.37 Å. The shortest Ca–Mg distance is 3.84 Å.", "Formation energy: −2.324 eV per atom, from fcc Ca (space group Fm-3m), hcp Mg (space group P6_3/mmc), graphite (space group P6_3/mmc) and O₂ molecules.", "Magnetism: no moments survive from a start with parallel spins.", "Band gap (vdW-DF3-opt2): 5.07 eV, indirect, from a point near k = (0.56, −0.13, 0.56) to the zone-boundary point k = (0, 0, 1.5). The least direct gap is 5.47 eV, at the zone-boundary point k = (0, 0.5, 1). Here k is in the reciprocal axes of the conventional cell."]}, "run_times": {"this_calculation": ["VASP, vdW-DF3-opt2 single point, 2 runs (10 atoms): 32 s (4×4×4 k-mesh, spin-polarised, light settings) and 44 s (200 k-points) on 16 vCPUs (AMD EPYC).", "The learned potential PET-OMat, finite-difference Hessian to precondition DFT's relaxation (10 atoms): 8 s on 4 vCPUs (Intel Xeon).", "VASP, vdW-DF3-opt2 relaxation (10 atoms, 4×4×4 k-mesh, 3 steps): 75 s on 16 vCPUs (AMD EPYC).", "VASP, vdW-DF3-opt2 single point with band energies (10 atoms, 98 k-points, bands at 246 k-points): 94 s on 16 vCPUs (AMD EPYC).", "Together these used 66 vCPU-minutes."]}}